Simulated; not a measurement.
{"property": "binding energies and charge levels of a defect pair", "host": "β-Ga₂O₃", "formula": "Ga2O3", "space_group": "C2/m", "defect": "Mg on a site of Ga next to Sn on a site of Ga", "symbol": "Mg_Ga–Sn_Ga", "method": "The defects' values and the gaps are calculated by DFT, and not measured. The main ones are the hybrid HSE06's, with PBE0's and r²SCAN's beside them where those were obtained. The program is the DFT code, a plane-wave PAW code, at 420 eV, with one mean-value k-point in each supercell. In every functional the cell is held at r²SCAN's lattice, and the host's sites and the distances between them are r²SCAN's. At each charge r²SCAN relaxed many starts in the small cell (sites, bonds made or broken, spins and random moves), and the best of those in the main cell. HSE06 then relaxed the best few at the charges that might be stable, with further starts where a carrier might settle on one atom. PBE0, whose gap is wider, relaxed HSE06's lowest states again. Charged cells have Kumagai and Oba's correction (Phys. Rev. B 89, 195205), by our own code, with the static permittivity. Band edges are the perfect crystal's in the same functional, a hybrid's from a coarse mesh plus r²SCAN's change to a fine one, and they aren't shifted to the measured gap. As a check of the size, r²SCAN's lowest structures were relaxed again in the large cell. There is no spin–orbit coupling, dispersion term or vibrational energy. Each run's spin is collinear and fixed. Open shells with no net spin were tried only on dangling bonds in a covalent crystal, or where some moments had turned over by themselves. Holes on separate anions were mostly tried only with parallel spins, so their net spin is undecided.", "known_error": "Against 60 measured levels of pairs, most of them in Si and none a deep one in an oxide, this method's HSE06 missed by 0.09 eV on average and by at most 0.42, so close levels or spins may be in the wrong order, and 14 of the 60 came out metastable or at or beyond a band's edge. Against 18 measured binding energies HSE06 missed by 0.21 eV on average and by at most 0.74, nearly always binding too strongly. Other functionals' values weren't checked against measurements. Levels in wide-gap oxides and nitrides are probably less sure, since they move with the share of exact exchange. The large cell moved about 95% of r²SCAN's levels and bindings by 0.09 eV or less, though it tends to move a layered host's further. Searching 61 defects again, with three times the random moves, found a lower state in HSE06 for 5 of them, by 0.2 to 0.5 eV, and at 7 of 183 stable charges.", "definitions": "The two parts are nearest neighbours of their kinds of site, and an interstitial lies beside its partner or on an atom beside it. A binding energy is the separate parts' energy less the pair's, so it's positive where they attract. At a fixed charge the parts share it in the cheapest way that their counted states allow, which may leave a hole (h⁺) or an electron (e⁻) to the crystal. At a given Fermi level each has its own stable charge, and electrons come and go at that level. A neutral defect is the lowest of its neutral state and its charged ones with their carriers given to the crystal, at the band's edge or self-trapped. Each charge has the lowest sites, shape and spin that were found for it, so a level may join states on unlike sites. Levels are thermodynamic. Stable charges, structures and unlabelled values are HSE06's. A level at or just beyond an edge is of a localised state, and may lie inside the real gap, above all where HSE06's is too narrow. Another functional's values are for the same charges, from its own valence band, and may lie outside its own gap. They're left out where no such state was obtained in it, or its lowest isn't counted. A state isn't counted if a carrier has over 30% of its weight spread on the far half of the atoms, so shallow, hydrogen-like levels are missing, and such a donor or acceptor shows as charged across the gap. Nor is one in which the host breaks down at an extreme charge, by joining its anions with more holes than the parts bring or by further atoms leaving their sites, though most that have a milder charge's shape do count, as do most pairs with v_O at +2. Such states weren't searched in full. A state's energy is its cell's less the perfect cell's, with its electrons exchanged at the valence band's top and no reservoir for its atoms. Its nearest atoms are in Å from its middle. An atom's moment is the spin in its share of the cell, which can be a neighbour's dangling bond's. A small v is a vacancy.", "band_gap_eV": {"HSE06": 4.18, "PBE0": 4.9, "r2SCAN": 3.03}, "binding_energies": {"at_fixed_charge": [{"reaction": "Mg_Ga(0) + Sn_Ga(+1) → Mg_Ga–Sn_Ga(+1)", "binding_eV": {"HSE06": 0.18, "PBE0": 0.18, "r2SCAN": 0.17, "r2SCAN_in_the_large_cell": 0.19}}, {"reaction": "Mg_Ga(-1) + Sn_Ga(+1) → Mg_Ga–Sn_Ga(0)", "binding_eV": {"HSE06": 0.48, "PBE0": 0.48, "r2SCAN": 0.47, "r2SCAN_in_the_large_cell": 0.47}}], "by_fermi_level_in_HSE06": [{"fermi_level": "the host's own trapped hole's", "reaction": "Mg_Ga(+1) + Sn_Ga(+1) + e⁻ → Mg_Ga–Sn_Ga(+1)", "binding_eV": {"HSE06": 0.03}}, {"fermi_level": "mid-gap", "reaction": "Mg_Ga(-1) + Sn_Ga(+1) → Mg_Ga–Sn_Ga(0)", "binding_eV": {"HSE06": 0.48}}, {"fermi_level": "the conduction band's bottom", "reaction": "Mg_Ga(-1) + Sn_Ga(+1) → Mg_Ga–Sn_Ga(0)", "binding_eV": {"HSE06": 0.48}}], "between_neutral_defects_in_HSE06": {"binding_eV": {"HSE06": 3.87}, "with_their_carriers_in_the_crystal": ["Sn_Ga(+1)"]}}, "stable_charges_in_HSE06": [1, 0], "charge_transition_levels": [{"transition": "(+1/0)", "above_valence_band_eV": {"HSE06": 0.49, "PBE0": 0.88, "r2SCAN": -0.07, "r2SCAN_in_the_large_cell": -0.04}, "below_conduction_band_in_HSE06_eV": 3.69}], "parts_alone": {"Mg_Ga": {"stable_charges_in_HSE06": [1, 0, -1], "charge_transition_levels": [{"transition": "(+1/0)", "above_valence_band_eV": {"HSE06": 0.39, "PBE0": 0.77}, "below_conduction_band_in_HSE06_eV": 3.79}, {"transition": "(0/-1)", "above_valence_band_eV": {"HSE06": 0.79, "PBE0": 1.18, "r2SCAN": 0.24, "r2SCAN_in_the_large_cell": 0.24}, "below_conduction_band_in_HSE06_eV": 3.4}]}, "Sn_Ga": {"stable_charges_in_HSE06": [1], "charge_transition_levels": []}}, "states": [{"method": "HSE06", "charge": 1, "stable_for_fermi_levels_eV": [0.0, 0.49], "net_spin_μB": 1, "structure": "One Mg lies on a 6-fold site of Ga, with 6 O at 1.98 to 2.12 Å. One Sn lies on a 6-fold site of Ga, with 6 O at 1.99 to 2.11 Å. Those two atoms are 3.04 Å apart. Its largest moments, in μB, are 0.87 on O.", "energy_eV": {"HSE06": -386.671}, "of_which_Kumagai_Oba_correction_eV": 0.185, "nearest_atoms": ["Mg 0.00 -1.52 0.04", "Sn 0.00 1.52 -0.04", "O -1.93 -1.54 -0.43", "O 0.40 0.00 -1.26", "O -1.99 1.51 -0.40", "O 0.35 3.11 -1.24", "O 1.95 -1.53 0.68", "O 1.96 1.54 0.64", "O -0.14 0.05 1.43", "O -0.14 -3.13 1.37", "O -0.16 3.07 1.38", "O 0.31 -3.12 -1.30"], "next_state_found": {"method": "HSE06", "higher_by_eV": {"HSE06": 0.05}, "net_spin_μB": 1, "structure": "One Mg lies on a 6-fold site of Ga, with 6 O at 1.97 to 2.17 Å. One Sn lies on a 6-fold site of Ga, with 6 O at 1.99 to 2.10 Å. Those two atoms are 3.10 Å apart. Its largest moments, in μB, are 0.65 on O and 0.30 on O."}}, {"method": "HSE06", "charge": 0, "stable_for_fermi_levels_eV": [0.49, 4.18], "net_spin_μB": 0, "structure": "One Mg lies on a 6-fold site of Ga, with 6 O at 2.00 to 2.19 Å. One Sn lies on a 6-fold site of Ga, with 6 O at 1.98 to 2.11 Å. Those two atoms are 3.09 Å apart.", "energy_eV": {"HSE06": -386.181}, "of_which_Kumagai_Oba_correction_eV": 0, "nearest_atoms": ["Mg 0.01 -1.55 0.00", "Sn -0.01 1.55 0.00", "O 0.40 0.05 -1.23", "O 0.41 -3.09 -1.20", "O -1.96 -1.47 -0.36", "O -2.00 1.56 -0.37", "O 0.33 3.15 -1.20", "O -0.15 0.08 1.46", "O 1.95 1.59 0.68", "O 1.95 -1.47 0.75", "O -0.14 -3.08 1.44", "O -0.16 3.10 1.42"]}], "search": {"charges_tried": [-2, -1, 0, 1, 2], "r2SCAN_relaxations_in_the_small_cell": 310, "r2SCAN_relaxations_in_the_main_cell": 18, "HSE06_relaxations": 10}, "host_crystal": {"lattice": "relaxed in r²SCAN", "primitive_cell_Å": ["0.0000 3.0389 0.0000", "-1.3883 0.0000 5.6397", "6.1273 -1.5195 0.0024"], "atoms_Å": ["Ga 0.7000 0.0000 1.6630", "Ga 4.0390 1.5195 3.9792", "Ga 3.9246 0.0000 1.0480", "Ga 0.8144 1.5195 4.5941", "O 1.1667 0.0000 3.4363", "O 3.5723 1.5195 2.2059", "O 2.0360 0.0000 0.3591", "O 2.7030 1.5195 5.2830", "O 5.0319 0.0000 4.2674", "O -0.2929 1.5195 1.3748"], "static_permittivity_in_r2SCAN_xx_yy_zz": [10.2, 10.4, 12.2], "supercells": {"small": {"atoms": 80, "nearest_image_Å": 9.5}, "main": {"atoms": 170, "nearest_image_Å": 12.6, "matrix": [[-2, -2, -1], [-4, 1, 0], [1, -1, -2]], "k_point": [0.23, -0.188, -0.083]}, "large": {"atoms": 340, "nearest_image_Å": 16.3}}}, "notes_on_the_results": {"notes_with_values_in_HSE06_unless_they_name_another_method": ["In HSE06 the host traps a hole by itself, 0.24 eV from the band's edge, so a further one that a defect holds no more than 0.05 eV deeper isn't counted."]}, "run_times": ["search of many r²SCAN relaxations, four at a time, in the small cell, 8 runs (80 atoms): 803 to 1,535 s each on 16 vCPUs (AMD EPYC).", "r²SCAN relaxation, in the main cell, 19 runs: 52 to 250 s each on 8 vCPUs (AMD EPYC, Intel Xeon).", "HSE06 band edges, in the primitive cell (10 atoms): 16 s on 32 vCPUs (AMD EPYC).", "r²SCAN band edges, in the primitive cell, 2 runs (10 atoms): 4 to 44 s each on 32 vCPUs (AMD EPYC).", "HSE06 relaxation, in the main cell, 11 runs: 7 to 23 s each on one H100.", "r²SCAN relaxation, in the large cell: 58 s on 32 vCPUs (AMD EPYC).", "r²SCAN relaxation, in the large cell, 2 runs: 7 to 11 s each on one H100.", "PBE0 relaxation, in the main cell, 4 runs: 6 to 12 s each on one H100.", "PBE0 band edges, in the primitive cell (10 atoms): 13 s on 32 vCPUs (AMD EPYC)."]}